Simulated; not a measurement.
{"material": "amorphous Mo₅₈Ta₄₂", "family": "amorphous metals", "design": {"base": "Mo", "second": "Ta", "second_percent": 42, "third": null, "third_percent": 0, "fourth": null, "fourth_percent": 0}, "nominal_atomic_percent": {"Mo": 58.0, "Ta": 42.0}, "method": "One cell of this glass, which learned potentials quenched from the melt and DFT then relaxed. One cell's values scatter about the glass's. So fast a quench leaves more disorder than a real glass has, and the composition may really crystallise or unmix. VASP then calculated the cells in r²SCAN at one k-point, without spin. A cell counts as relaxed if no force is over 0.15 eV/Å. For the moduli, our DFT code relaxed the atoms of this cell further, to a tolerance of 0.01 eV/Å, in r²SCAN at one k-point, at VASP's volume and with spin treated as in VASP. No atom moved by more than 0.07 Å. Our DFT code then relaxed the atoms again under each of six strains, at ±1%. A cell gives no moduli if an atom then moves by over 0.15 Å. One k-point is coarse for a metal, so a finer mesh could move the moduli either way. The moduli are Voigt's averages, an upper bound. Neighbours are counted within the mean of their solid-angle shells, and their means are over the atoms. The mean bond length averages each kind of bond's median. The formation energy is from the elements' crystals and molecules, whose runs had their own cutoff and k-meshes, with no correction.", "check_against_measurements": {"summary": "Against measurements on amorphous metals, this method's mean error, and its root-mean-square error in a change, were: density 3% high and 9% (31 cases); Young's modulus 9% low and 17% (58 cases, and 2 with no value). Over amorphous materials of all sorts, they were 1% high and 2% for 50 bond lengths, and 1% high and 13% for 53 coordination numbers. No formation energy or thermal conductivity was compared. Magnetisations were compared almost only for alloys rich in Fe, Co and Ni. The spins start parallel, so a dilute alloy can keep a moment here and really be no ferromagnet, as Co₄₅Y₅₅ did, with 0.12 T. Moduli for which DFT relaxed the atoms under strain, as here, weren't compared with measurements. In those that were, a learned potential proposed how the atoms shift, which relaxes them less fully, and so gives stiffer values. So this record's method is probably further below measured moduli, on average, than that comparison shows.", "properties": {"density": {"bar": "missed, with an error in a change of 9%, against a bar of 5.5% and 80% for predicting no change", "least_change_taken_as_resolved": "10%"}, "Young's modulus": {"bar": "unchecked", "least_change_taken_as_resolved": "22%"}}}, "atoms_in_the_cell": {"Mo": 58, "Ta": 42}, "density_g_per_cm3": 12.76, "youngs_modulus_gpa": 134.537, "mean_coordination": 12.92, "mean_bond_length_angstrom": 2.94, "formation_energy_ev_per_atom": 0.209, "bulk_modulus_gpa": 216.416, "shear_modulus_gpa": 48.173, "failures": [], "structure_from_the_learned_potential": {"cubic_cell_side_angstrom": 11.96, "positions_angstrom": {"Mo": [[6.501, 8.757, 5.115], [2.625, 9.141, 3.879], [8.296, 7.859, 11.527], [5.74, 5.114, 8.712], [5.058, 3.283, 11.109], [3.423, 0.272, 3.502], [11.797, 9.841, 9.313], [10.275, 11.873, 8.538], [3.273, 4.468, 6.66], [1.47, 6.345, 0.029], [10.211, 7.289, 3.33], [6.025, 9.912, 8.085], [10.055, 8.704, 1.227], [3.087, 1.349, 6.724], [2.16, 11.101, 5.789], [1.353, 1.608, 1.706], [0.761, 3.487, 11.336], [2.791, 4.789, 9.586], [0.547, 8.823, 2.365], [4.144, 2.717, 2.363], [5.231, 11.447, 5.315], [3.124, 6.736, 2.162], [11.028, 7.638, 7.786], [7.659, 3.369, 0.932], [6.89, 10.094, 10.734], [3.471, 4.72, 3.708], [7.885, 6.18, 4.508], [9.564, 4.394, 11.056], [7.643, 10.95, 3.928], [4.844, 10.81, 0.396], [0.634, 6.328, 3.512], [7.359, 1.44, 5.084], [7.855, 0.003, 9.35], [4.165, 6.336, 11.054], [4.464, 2.905, 8.377], [10.146, 10.263, 3.412], [2.938, 4.062, 0.475], [9.78, 0.263, 5.182], [1.71, 7.689, 9.818], [3.766, 11.282, 7.985], [10.406, 4.11, 7.683], [5.52, 6.919, 3.355], [7.988, 5.953, 1.723], [6.799, 3.891, 3.548], [10.046, 4.487, 2.924], [8.679, 1.516, 2.591], [0.254, 0.382, 11.193], [1.075, 6.125, 7.308], [1.026, 4.083, 2.291], [9.127, 1.156, 11.26], [0.369, 4.303, 5.201], [6.6, 1.143, 0.052], [10.995, 11.588, 1.397], [11.263, 10.444, 6.627], [3.583, 1.095, 0.348], [4.362, 9.104, 9.926], [6.42, 7.555, 9.637], [8.9, 1.787, 7.424]], "Ta": [[11.051, 2.32, 9.549], [0.588, 11.475, 3.875], [9.387, 3.283, 5.069], [3.075, 8.663, 0.455], [10.672, 2.612, 0.816], [1.035, 0.111, 8.284], [2.691, 6.754, 5.286], [5.141, 0.318, 9.985], [10.285, 5.961, 5.764], [9.8, 10.42, 11.071], [10.671, 7.602, 10.541], [6.138, 1.073, 7.426], [4.267, 8.973, 6.155], [5.297, 5.057, 1.438], [11.866, 5.33, 9.605], [4.943, 2.58, 5.145], [5.851, 7.988, 0.612], [7.787, 10.818, 1.242], [7.946, 10.971, 6.655], [2.436, 10.746, 10.423], [2.042, 11.016, 1.43], [11.683, 1.633, 6.331], [7.856, 8.483, 2.765], [11.278, 2.001, 3.481], [8.77, 5.93, 8.994], [9.281, 8.776, 5.468], [7.464, 2.951, 9.619], [6.92, 5.416, 11.205], [3.904, 6.938, 8.084], [1.293, 3.263, 7.911], [7.344, 3.99, 6.755], [7.369, 7.257, 7.074], [2.508, 1.831, 10.033], [1.86, 9.083, 7.646], [6.004, 0.877, 2.706], [0.229, 8.518, 5.151], [5.09, 9.845, 2.867], [0.399, 9.366, 11.826], [8.904, 9.117, 8.693], [1.995, 2.367, 4.528], [5.385, 5.671, 5.71], [10.965, 5.848, 0.902]]}}, "structure_relaxed_by_dft": {"cubic_cell_side_angstrom": 11.966, "positions_angstrom": {"Mo": [[6.431, 8.767, 5.094], [2.708, 9.192, 3.955], [8.297, 7.883, 11.533], [5.728, 5.12, 8.692], [5.13, 3.293, 11.111], [3.408, 0.266, 3.536], [11.804, 9.834, 9.331], [10.263, 11.852, 8.518], [3.251, 4.458, 6.654], [1.436, 6.346, 0.067], [10.21, 7.256, 3.345], [6.084, 10.053, 8.081], [10.101, 8.709, 1.215], [3.076, 1.373, 6.732], [2.142, 11.152, 5.843], [1.384, 1.587, 1.64], [0.727, 3.501, 11.356], [2.764, 4.765, 9.612], [0.592, 8.768, 2.373], [4.051, 2.76, 2.508], [5.183, 11.443, 5.341], [3.185, 6.739, 2.129], [11.059, 7.645, 7.784], [7.726, 3.366, 0.898], [6.867, 10.042, 10.762], [3.427, 4.774, 3.716], [7.855, 6.212, 4.536], [9.606, 4.377, 10.968], [7.616, 10.976, 3.917], [4.873, 10.789, 0.386], [0.617, 6.311, 3.57], [7.343, 1.48, 5.111], [7.825, 11.947, 9.372], [4.155, 6.314, 11.069], [4.419, 2.917, 8.467], [10.168, 10.193, 3.391], [2.959, 4.032, 0.436], [9.774, 0.255, 5.105], [1.689, 7.665, 9.827], [3.745, 11.323, 8.026], [10.436, 4.121, 7.66], [5.539, 6.899, 3.314], [7.995, 5.943, 1.721], [6.845, 3.902, 3.564], [10.081, 4.48, 2.965], [8.638, 1.55, 2.53], [0.147, 0.29, 11.129], [1.026, 6.156, 7.213], [1.029, 4.123, 2.27], [9.151, 1.196, 11.166], [0.341, 4.263, 5.207], [6.636, 1.113, 0.02], [10.975, 11.576, 1.396], [11.261, 10.45, 6.648], [3.732, 1.183, 0.442], [4.343, 9.104, 9.863], [6.372, 7.566, 9.586], [8.944, 1.793, 7.425]], "Ta": [[11.108, 2.305, 9.513], [0.604, 11.473, 3.827], [9.416, 3.285, 5.08], [3.132, 8.651, 0.42], [10.652, 2.613, 0.818], [1.025, 0.131, 8.319], [2.759, 6.856, 5.25], [5.139, 0.334, 10.003], [10.233, 5.989, 5.787], [9.795, 10.421, 11.098], [10.601, 7.542, 10.505], [6.126, 1.146, 7.46], [4.287, 8.955, 6.374], [5.338, 5.007, 1.421], [11.914, 5.328, 9.614], [4.947, 2.612, 5.172], [5.855, 7.936, 0.617], [7.791, 10.855, 1.261], [7.96, 11.024, 6.627], [2.437, 10.741, 10.449], [2.075, 11.02, 1.433], [11.702, 1.598, 6.304], [7.846, 8.477, 2.76], [11.3, 1.972, 3.465], [8.753, 5.874, 8.926], [9.289, 8.8, 5.461], [7.472, 2.956, 9.602], [6.972, 5.427, 11.194], [3.816, 6.877, 8.133], [1.297, 3.266, 7.91], [7.381, 4.017, 6.777], [7.369, 7.285, 7.066], [2.508, 1.792, 10.125], [1.86, 9.073, 7.66], [5.994, 0.944, 2.722], [0.26, 8.57, 5.122], [5.117, 9.871, 2.851], [0.403, 9.301, 11.829], [8.874, 9.122, 8.677], [1.96, 2.33, 4.531], [5.378, 5.711, 5.761], [10.951, 5.769, 0.891]]}}, "run_times": ["tight r²SCAN relaxation in our DFT code, 6 runs (100 atoms): 59 to 89 s each on 16 vCPUs (AMD EPYC, Intel Xeon).", "r²SCAN relaxations in our DFT code at a strain of each sign, 36 runs (100 atoms): 100 to 295 s each on 16 vCPUs (AMD EPYC, Intel Xeon)."]}